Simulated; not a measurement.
{"formula": "Sr3Al2As4", "space_group": "C2/c", "property": "phonon spectrum", "method": {"name": "harmonic phonons by finite displacements in r²SCAN+rVV10", "program": "The DFT code for the forces and phonopy 4.13 for the interpolation, with our own scripts for the force constants and sums", "known_error": "In our tests of r²SCAN on insulators without moments, the highest optical frequency at Γ, without any longitudinal shift, was typically 1.3% from the measured one (91 crystals) and the entropy at 298 K 1.2% (62), with nine in ten within about 6 and 4%, but one soft polar mode was 30% too low."}, "notes": ["The force constants are from frozen waves at 6 distinct wavevectors, on a superlattice that is at least 13 Å across.", "The LO–TO splitting is from Born charges and ε∞ found by perturbation theory with r²SCAN.", "The sums over the modes are given whether or not the crystal survives to each temperature, and leave out anharmonicity and thermal expansion.", "An instability between the calculated wavevectors could be missed, as could a weak one to a uniform strain.", "The Debye temperature is that of a Debye spectrum with the same mean frequency, and can lie far from the usual one, which rests on the sound waves.", "The dispersion's lines are in the reciprocal axes of the conventional cell, and run from Γ up to the wave that doubles the primitive cell. A point with * is interpolated, which is least sure for the lowest branches, and can make a real mode imaginary. At ζ = 0 the longitudinal modes have their shift for that direction.", "Wavevectors q are in the reciprocal axes of the conventional cell.", "The remaining notes are on the crystal's structure and ground state.", "The gap in r²SCAN+rVV10 is typically 20 to 30% too narrow, by our tests."], "values": {"has_imaginary_modes": false, "highest_frequency_cm-1": 357, "optical_frequencies_at_gamma_cm-1": [58, 69, 70, 74, 76, 85, 86, 87, 91, 96, 99, 102, 104, 108, 108, 112, 114, 119, 120, 123, 127, 130, 138, 139, 141, 143, 150, 153, 158, 159, 167, 168, 170, 176, 182, 188, 190, 192, 204, 264, 269, 302, 306, 308, 309, 313, 321, 328, 336, 344, 350], "frequencies_at_zone_boundary_cm-1": {"q = (1/2, 1/2, 0)": [45, 49, 55, 56, 60, 71, 79, 82, 83, 88, 90, 94, 98, 100, 103, 104, 107, 108, 111, 114, 115, 120, 125, 126, 131, 134, 134, 140, 144, 147, 150, 155, 160, 165, 171, 172, 177, 184, 195, 195, 198, 200, 266, 266, 307, 307, 309, 311, 319, 322, 331, 334, 344, 357], "q = (1, 0, 0)": [47, 54, 54, 59, 66, 68, 76, 76, 80, 81, 89, 94, 94, 97, 101, 105, 105, 108, 109, 121, 122, 123, 130, 132, 134, 136, 141, 141, 141, 146, 149, 160, 162, 164, 174, 174, 177, 178, 185, 195, 196, 201, 264, 269, 302, 308, 309, 313, 318, 319, 323, 343, 345, 352], "q = (0, 0, 1/2)": [52, 52, 53, 53, 61, 61, 77, 77, 83, 83, 94, 94, 100, 100, 104, 104, 110, 110, 114, 114, 119, 119, 128, 128, 132, 132, 139, 139, 143, 143, 156, 156, 161, 161, 172, 172, 178, 178, 189, 189, 197, 197, 267, 267, 302, 302, 316, 316, 325, 325, 334, 334, 355, 355], "q = (1/2, 1/2, 1/2)": [52, 56, 58, 66, 69, 71, 72, 83, 87, 88, 91, 95, 100, 100, 102, 105, 109, 112, 114, 117, 117, 122, 125, 129, 131, 135, 138, 140, 142, 146, 147, 155, 160, 163, 166, 167, 174, 176, 192, 194, 197, 201, 266, 267, 302, 303, 316, 318, 322, 325, 332, 342, 344, 353], "q = (1, 0, 1/2)": [55, 55, 69, 69, 74, 74, 80, 80, 86, 86, 88, 88, 94, 94, 100, 100, 110, 110, 114, 114, 119, 119, 131, 131, 135, 135, 139, 139, 149, 149, 157, 157, 162, 162, 168, 168, 170, 170, 192, 192, 196, 196, 266, 266, 302, 302, 321, 321, 325, 325, 331, 331, 348, 348]}, "dispersion_cm-1": {"(ζ, 0, 0)": {"ζ = 0": [0, 0, 0, 58, 69, 71, 74, 76, 85, 87, 87, 91, 96, 99, 102, 104, 108, 110, 112, 114, 119, 120, 123, 130, 132, 138, 139, 143, 146, 153, 153, 158, 159, 167, 168, 176, 182, 188, 189, 192, 193, 204, 264, 269, 302, 306, 308, 309, 313, 321, 336, 344, 346, 350], "ζ = 1/2*": [29, 33, 54, 62, 65, 67, 74, 77, 78, 85, 88, 89, 90, 97, 102, 103, 110, 110, 113, 117, 118, 124, 127, 127, 132, 138, 140, 143, 146, 151, 152, 158, 162, 165, 170, 173, 179, 180, 188, 193, 197, 203, 264, 269, 302, 308, 309, 309, 315, 320, 329, 345, 348, 349], "ζ = 1": [47, 54, 54, 59, 66, 68, 76, 76, 80, 81, 89, 94, 94, 97, 101, 105, 105, 108, 109, 121, 122, 123, 130, 132, 134, 136, 141, 141, 141, 146, 149, 160, 162, 164, 174, 174, 177, 178, 185, 195, 196, 201, 264, 269, 302, 308, 309, 313, 318, 319, 323, 343, 345, 352]}, "(0, ζ, 0)": {"ζ = 0": [0, 0, 0, 58, 69, 70, 74, 76, 85, 87, 87, 91, 96, 99, 102, 105, 108, 108, 112, 114, 119, 120, 123, 127, 133, 138, 139, 141, 147, 150, 153, 159, 163, 167, 170, 175, 176, 182, 188, 190, 197, 204, 264, 269, 306, 308, 309, 311, 321, 328, 330, 344, 346, 350], "ζ = 1/2*": [38, 42, 56, 59, 70, 73, 78, 79, 84, 86, 86, 94, 100, 100, 102, 104, 106, 109, 113, 115, 121, 123, 124, 126, 128, 131, 133, 139, 144, 145, 151, 153, 161, 164, 172, 175, 177, 184, 193, 196, 199, 200, 266, 266, 307, 307, 308, 311, 320, 325, 331, 334, 343, 356], "ζ = 1": [47, 54, 54, 59, 66, 68, 76, 76, 80, 81, 89, 94, 94, 97, 101, 105, 105, 108, 109, 121, 122, 123, 130, 132, 134, 136, 141, 141, 141, 146, 149, 160, 162, 164, 174, 174, 177, 178, 185, 195, 196, 201, 264, 269, 302, 308, 309, 313, 318, 319, 323, 343, 345, 352]}, "(0, 0, ζ)": {"ζ = 0": [0, 0, 0, 58, 69, 74, 76, 78, 87, 87, 87, 91, 96, 99, 102, 104, 108, 108, 114, 119, 120, 123, 125, 130, 130, 138, 139, 142, 143, 150, 153, 158, 159, 167, 168, 171, 176, 182, 188, 192, 193, 204, 264, 269, 302, 308, 308, 313, 319, 321, 336, 340, 344, 350], "ζ = 1/4*": [28, 31, 48, 63, 65, 68, 72, 79, 83, 84, 86, 93, 99, 102, 103, 105, 106, 111, 115, 116, 117, 118, 128, 128, 134, 136, 139, 143, 143, 150, 155, 159, 161, 162, 168, 170, 177, 177, 190, 192, 195, 199, 265, 268, 301, 304, 315, 315, 320, 325, 332, 339, 350, 353], "ζ = 1/2": [52, 52, 53, 53, 61, 61, 77, 77, 83, 83, 94, 94, 100, 100, 104, 104, 110, 110, 114, 114, 119, 119, 128, 128, 132, 132, 139, 139, 143, 143, 156, 156, 161, 161, 172, 172, 178, 178, 189, 189, 197, 197, 267, 267, 302, 302, 316, 316, 325, 325, 334, 334, 355, 355]}}, "density_of_states": {"bin_width_cm-1": 20, "percent_of_modes": [0, 1, 5, 9, 11, 14, 12, 9, 10, 7, 1, 0, 0, 4, 0, 8, 6, 4]}, "mean_frequency_cm-1": 165, "mean_frequency_by_element_cm-1": {"Sr": 109, "Al": 281, "As": 150}, "debye_temperature_of_the_mean_frequency_K": 317, "widest_gap_cm-1": 60, "branch_groups": [{"branches": 42, "range_cm-1": [0, 204], "kinetic_energy_percent": {"As": 52, "Sr": 43}}, {"branches": 2, "range_cm-1": [264, 269], "kinetic_energy_percent": {"Al": 86, "As": 13}}, {"branches": 10, "range_cm-1": [300, 357], "kinetic_energy_percent": {"Al": 81, "As": 18}}], "zero_point_energy_meV_per_atom": 30.7, "vibrational_free_energy_meV_per_atom": {"50 K": 30, "100 K": 26, "200 K": 5, "298 K": -26, "600 K": -165, "1000 K": -408}, "vibrational_entropy_J_per_K_mol_atoms": {"50 K": 4.2, "100 K": 12.7, "200 K": 26.0, "298 K": 35.1, "600 K": 51.9, "1000 K": 64.5}, "isochoric_heat_capacity_J_per_K_mol_atoms": {"50 K": 8.3, "100 K": 16.2, "200 K": 21.7, "298 K": 23.4, "600 K": 24.5, "1000 K": 24.8}, "isochoric_specific_heat_at_298_K_J_per_g_K": 0.341, "mean_on_site_force_constant_N_per_m": {"Sr": 70, "Al": 135, "As": 117}, "rms_displacement_along_one_axis_at_298_K_Å": {"Sr": 0.107, "Al": 0.091, "As": 0.092}, "rms_displacement_along_one_axis_at_0_K_Å": {"Sr": 0.045, "Al": 0.052, "As": 0.043}, "rms_displacement_by_axis_at_298_K_Å": {"Sr": {"a": 0.101, "b": 0.096, "c": 0.123}, "Al": {"a": 0.092, "b": 0.087, "c": 0.094}, "As": {"a": 0.091, "b": 0.084, "c": 0.102}}}, "structure": {"cell": {"a": 13.5, "b": 10.442, "c": 6.806, "beta": 90.48}, "sites": [["Sr", "4e", 0, 0.0982, 0.25], ["Sr", "8f", 0.1221, 0.3704, 0.5381], ["Al", "8f", 0.205, 0.1234, 0.9189], ["As", "8f", 0.116, 0.3245, 0.0245], ["As", "8f", 0.159, 0.0822, 0.5741]], "relaxed_in": "r²SCAN+rVV10", "starting_structure": "a calculated one from the Materials Project"}, "ground_state": {"method": "r²SCAN+rVV10", "program": "dft", "energy_above_hull_meV_per_atom": 0, "magnetic_order": "none"}, "notes_on_the_results": {"notes": ["The optical frequencies at Γ are without the shift of the longitudinal modes, which takes none above the highest.", "The zone's boundary is listed only where a wave doubles the cell. The softest mode there has 54% of its kinetic energy on As and 37% on Sr, and moves the atoms mostly along c."]}, "run_times": {"this_property": ["r²SCAN+rVV10 single point, 125 runs: from 13 s (18 atoms, 64 k-points) to 91 s (36 atoms, 32 k-points) on 16 vCPUs (AMD EPYC), summing to 94 min.", "r²SCAN DFPT permittivity and Born charges with their ground state (18 atoms, 50 k-points, further k-points of its own for the field's response): 3.0 min on 16 vCPUs (AMD EPYC).", "phonopy, phonon spectrum and thermal properties from given force constants (18 atoms): 8 s on 4 vCPUs (Intel Xeon).", "phonopy, phonon density of states from given force constants (18 atoms): 3 s on 4 vCPUs (Intel Xeon).", "phonopy, phonon dispersion from given force constants (18 atoms): 1 s on 4 vCPUs (Intel Xeon).", "Together these used 26 vCPU-hours."]}}